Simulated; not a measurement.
{"material": "amorphous SiO₂/largely crystalline HfO₂ with an oxide layer of 50% In and 50% Sr", "family": "dipole layers between amorphous silica and largely crystalline hafnia", "design": {"dopant": "Sr", "codopant": "In", "share": 50}, "added_cations_1e14_per_cm2": {"In": 3.63, "Sr": 3.63}, "method": "Learned potentials made this structure. NEP89 quenched the two films, and PET-MAD relaxed them, and then, with every mass set to 25 u, melted the middle of the stack at 5000 K, held it at 3200 K for 4.5 ps, cooled it to 1400 K in 9 ps and then to 100 K, and relaxed it. r²SCAN at 500 eV (PAW, Γ point, dipole correction) then relaxed it for up to 12 steps, towards 0.12 eV/Å. Atoms tagged 0 stayed where the potentials put them, and those tagged 2 moved as one body. The undoped stacks' and crystalline oxides' values were calculated beforehand in the DFT code, with the same PAW files. A threshold shift is the vacuum step of a blank, which is the same stack with a layer of HfO₂, less this stack's.", "check_against_measurements": "This method missed its check: for six elements, differences between mean shifts were 0.32 V off, where 0.25 was allowed and predicting no change gives 0.44. That supports a large change's direction, and not its size. The other quantities are unchecked. No measured shift was compared for In. Measured with Sr alone, in other stacks: the most negative of five caps of unknown dose (Kirsch et al., Applied Physics Letters, 2008), whose shifts were 0.25 to 0.6 V in size (Sivasubramani et al., VLSI Symposium 2007).", "limits": "There is no silicon channel, gate metal or fixed charge, and the layer was put at the interface by hand. The potentials have no explicit long-range electrostatics. PET-MAD's energies favour large dipoles more than r²SCAN's do, so it probably exaggerates differences between layers. The slab's free faces can set its gap. The melt's height is fixed by an assumed volume for each oxide, which the added thickness mostly repeats.", "note": "This is one small glass. Its step scatters from glass to glass by 0.6 to 1.2 V, depending on the layer, so only the mean of many is a prediction. A state's shares are as the DFT code divides it among the atoms, and another division would give other shares.", "zero_of_the_shifts": "The blank only adds HfO₂ to HfO₂, which should shift nothing, yet its vacuum step lies 0.26 ± 0.05 V from that of the stack with no layer, for an unknown cause. So the zero of these shifts is unsure by about that much, and those from the blank were mostly more negative than the measured ones.", "threshold_shift_of_all_cells_V": {"mean": -0.814, "standard_error": 0.07, "cells": 127, "mean_from_the_stack_with_no_layer": -0.549}, "r2SCAN": {"vacuum_step_hafnia_less_silica_eV": -0.881, "slab_gap_eV": 3.336, "highest_filled_state_shares": {"O": 0.95, "Si": 0.0, "Hf": 0.05, "Sr": 0.0, "In": 0.0}, "lowest_empty_state_shares": {"O": 0.54, "Si": 0.04, "Hf": 0.04, "Sr": 0.02, "In": 0.36}, "threshold_shift_V": -0.62, "largest_force_left_eV_per_angstrom": 0.332, "dopants": {"In": {"effective_coordination_number": 4.82, "oxygen_bond_angstrom": 2.139, "share_of_its_oxygens_on_Si": 0.38, "share_of_its_oxygens_on_Hf": 0.62}, "Sr": {"effective_coordination_number": 5.33, "oxygen_bond_angstrom": 2.531, "share_of_its_oxygens_on_Si": 0.44, "share_of_its_oxygens_on_Hf": 0.61}}, "Si_O_Si_bridges": 43, "oxygens_on_one_Si": 10, "O_O_bonds": 0}, "structure_from_the_learned_potentials": {"cell_angstrom": [10.5, 10.5, 29.0], "elements": "O Si O O O O Si O O O Si O O O Si O O Si O Si O Si O O O Si O Si Si O Si Si O O O O Si O O O O O Si O O O O O Si Si Si Si O O O O O O O O Si O O Si Si Si O O Si O Si O O Hf O Hf Hf Hf Hf O Hf O Hf Hf O O Hf O Hf O Hf O Hf O O Hf O O O Hf O Hf O O O O O O O O O O Hf O O O O O O O O O O O Hf Hf Hf O Hf O O Hf O O O O Hf O Hf O Hf O O O O O Sr O Sr Sr O Sr O In O O O In O O In In", "tags": "010100001001101001000101011101000010001111011110110101011011111010010011112211221221121212112222111112212221122121222111122212211112121112222121111111111111111111", "positions_angstrom": [[2.121, 7.28, 5.166], [6.089, 8.271, 9.838], [10.264, 1.556, 7.901], [4.123, 2.188, 14.986], [2.691, 8.242, 7.655], [8.355, 8.876, 6.72], [4.831, 10.38, 6.05], [0.05, 10.174, 5.94], [6.258, 0.703, 15.294], [6.27, 8.581, 8.288], [0.687, 0.964, 6.677], [0.539, 7.876, 12.131], [1.233, 2.738, 10.091], [10.127, 7.461, 5.537], [1.964, 7.661, 11.345], [0.096, 8.623, 7.953], [5.405, 4.219, 6.316], [5.956, 5.35, 9.972], [1.073, 3.748, 7.506], [0.381, 2.865, 8.66], [3.674, 9.359, 5.471], [8.59, 3.965, 10.414], [3.021, 3.514, 5.643], [6.525, 6.813, 10.358], [0.8, 4.905, 5.182], [5.726, 2.142, 14.761], [6.328, 2.481, 13.277], [0.45, 7.485, 13.739], [0.868, 6.426, 5.75], [3.403, 0.601, 9.839], [1.425, 3.586, 5.93], [3.498, 0.993, 8.272], [4.831, 1.484, 5.575], [4.603, 10.494, 7.642], [6.945, 9.242, 10.792], [6.742, 6.724, 6.559], [9.913, 8.779, 6.49], [4.023, 2.496, 7.874], [2.566, 9.192, 11.549], [0.282, 3.717, 12.565], [10.338, 5.98, 13.73], [8.408, 2.703, 11.428], [6.857, 8.356, 6.802], [4.845, 4.861, 10.988], [2.902, 6.458, 11.875], [9.542, 3.653, 9.168], [7.138, 4.29, 9.833], [1.055, 6.288, 7.368], [3.818, 5.11, 12.211], [7.86, 2.078, 12.84], [1.317, 7.613, 8.258], [9.634, 4.858, 12.79], [0.813, 2.128, 5.527], [1.952, 7.701, 14.242], [2.126, 0.716, 7.42], [5.625, 2.01, 17.941], [2.811, 3.817, 12.109], [6.137, 9.443, 5.806], [7.594, 0.511, 12.324], [1.53, 7.364, 9.82], [3.846, 9.893, 10.832], [1.533, 1.431, 12.449], [4.708, 5.302, 13.556], [5.452, 5.758, 6.929], [6.441, 9.898, 12.188], [3.242, 7.932, 6.138], [4.287, 6.706, 6.322], [4.527, 8.613, 10.115], [4.372, 2.923, 6.331], [5.309, 5.519, 8.536], [1.494, 2.888, 11.774], [6.417, 8.928, 13.471], [4.232, 2.094, 20.082], [7.704, 5.664, 18.105], [2.515, 3.429, 21.813], [4.266, 4.843, 22.299], [4.325, 5.972, 18.636], [9.531, 3.156, 19.539], [4.265, 10.09, 22.312], [6.02, 5.955, 22.019], [5.887, 8.656, 19.676], [9.514, 3.425, 21.817], [0.765, 4.84, 22.299], [2.49, 8.611, 19.675], [2.467, 4.747, 18.293], [2.515, 0.703, 22.016], [9.69, 8.712, 19.695], [4.264, 8.716, 23.784], [0.841, 0.802, 17.829], [7.761, 3.468, 23.772], [4.198, 0.723, 18.586], [5.882, 4.535, 18.177], [9.516, 2.174, 23.401], [2.514, 8.677, 21.829], [4.262, 3.471, 23.77], [0.766, 10.089, 22.312], [7.662, 8.882, 16.381], [9.089, 7.152, 18.485], [0.865, 2.071, 19.575], [0.766, 5.913, 18.45], [4.151, 8.79, 15.585], [7.767, 4.841, 22.302], [0.765, 6.275, 23.83], [7.782, 9.486, 20.025], [4.266, 1.032, 23.829], [6.012, 3.431, 21.815], [6.013, 8.678, 21.829], [0.707, 4.57, 20.161], [7.77, 4.652, 20.034], [0.766, 1.031, 23.831], [0.768, 3.469, 23.77], [1.01, 1.098, 15.921], [2.516, 7.422, 23.408], [4.258, 4.642, 20.177], [7.771, 6.275, 23.832], [9.515, 0.698, 22.021], [6.017, 0.703, 22.018], [4.205, 7.447, 20.031], [0.804, 7.374, 19.825], [5.584, 9.787, 18.035], [0.787, 9.873, 20.216], [9.517, 5.953, 22.015], [9.513, 8.674, 21.828], [4.265, 6.276, 23.828], [6.066, 3.155, 19.695], [7.764, 10.088, 22.314], [6.016, 2.179, 23.4], [9.608, 4.608, 18.031], [2.492, 3.271, 19.704], [7.774, 2.102, 19.714], [9.644, 2.006, 17.761], [2.516, 2.179, 23.398], [4.232, 9.921, 20.212], [2.514, 5.955, 22.014], [2.691, 7.264, 18.085], [0.61, 6.677, 16.556], [6.038, 9.248, 15.412], [7.766, 1.03, 23.834], [9.517, 7.421, 23.408], [0.766, 8.716, 23.784], [6.017, 7.424, 23.41], [6.228, 7.018, 18.589], [7.761, 8.715, 23.786], [7.64, 5.945, 16.121], [6.262, 3.388, 15.665], [8.343, 4.367, 13.65], [10.053, 10.44, 12.708], [9.958, 8.573, 14.406], [10.004, 3.121, 15.615], [7.696, 0.587, 17.727], [2.517, 10.063, 18.2], [2.697, 0.298, 14.42], [9.147, 5.245, 11.284], [6.542, 5.135, 14.562], [2.884, 2.198, 17.827], [10.037, 9.658, 17.872], [8.984, 1.781, 13.935], [9.49, 8.019, 16.416], [4.891, 10.464, 11.96], [4.204, 5.603, 16.476], [4.315, 3.482, 16.748], [2.853, 7.161, 15.973]]}, "structure_after_r2SCAN": {"cell_angstrom": [10.5, 10.5, 29.0], "elements": "O Si O O O O Si O O O Si O O O Si O O Si O Si O Si O O O Si O Si Si O Si Si O O O O Si O O O O O Si O O O O O Si Si Si Si O O O O O O O O Si O O Si Si Si O O Si O Si O O Hf O Hf Hf Hf Hf O Hf O Hf Hf O O Hf O Hf O Hf O Hf O O Hf O O O Hf O Hf O O O O O O O O O O Hf O O O O O O O O O O O Hf Hf Hf O Hf O O Hf O O O O Hf O Hf O Hf O O O O O Sr O Sr Sr O Sr O In O O O In O O In In", "tags": "010100001001101001000101011101000010001111011110110101011011111010010011112211221221121212112222111112212221122121222111122212211112121112222121111111111111111111", "positions_angstrom": [[2.121, 7.28, 5.166], [6.049, 8.311, 9.846], [10.264, 1.556, 7.901], [3.843, 2.59, 14.651], [2.691, 8.242, 7.655], [8.355, 8.876, 6.72], [4.831, 10.38, 6.05], [0.05, 10.174, 5.94], [5.734, 0.868, 14.976], [6.27, 8.581, 8.288], [0.687, 0.964, 6.677], [0.352, 8.012, 11.901], [1.203, 2.81, 10.088], [10.127, 7.461, 5.537], [1.853, 7.765, 11.314], [0.096, 8.623, 7.953], [5.405, 4.219, 6.316], [5.873, 5.391, 10.003], [1.073, 3.748, 7.506], [0.381, 2.865, 8.66], [3.674, 9.359, 5.471], [8.539, 3.949, 10.362], [3.021, 3.514, 5.643], [6.443, 6.848, 10.4], [0.8, 4.905, 5.182], [5.443, 2.4, 14.471], [6.12, 2.65, 12.996], [0.118, 7.692, 13.485], [0.868, 6.426, 5.75], [3.377, 0.648, 9.835], [1.425, 3.586, 5.93], [3.498, 0.993, 8.272], [4.831, 1.484, 5.575], [4.603, 10.494, 7.642], [6.889, 9.284, 10.811], [6.742, 6.724, 6.559], [9.913, 8.779, 6.49], [4.023, 2.496, 7.874], [2.514, 9.252, 11.516], [0.144, 3.694, 12.559], [10.533, 6.066, 13.482], [8.332, 2.714, 11.414], [6.857, 8.356, 6.802], [4.65, 4.978, 10.919], [2.736, 6.596, 12.001], [9.469, 3.588, 9.114], [7.047, 4.316, 9.918], [1.055, 6.288, 7.368], [3.663, 5.232, 12.174], [7.645, 2.12, 12.757], [1.317, 7.613, 8.258], [9.645, 4.984, 12.65], [0.813, 2.128, 5.527], [1.409, 8.384, 14.198], [2.126, 0.716, 7.42], [5.286, 2.29, 17.657], [2.661, 3.948, 12.1], [6.137, 9.443, 5.806], [7.5, 0.511, 12.456], [1.578, 7.329, 9.793], [3.801, 9.934, 10.827], [1.482, 1.494, 12.426], [4.604, 5.436, 13.472], [5.452, 5.758, 6.929], [6.363, 9.89, 12.22], [3.242, 7.932, 6.138], [4.287, 6.706, 6.322], [4.486, 8.674, 10.08], [4.372, 2.923, 6.331], [5.309, 5.519, 8.536], [1.412, 2.944, 11.766], [6.213, 8.902, 13.477], [3.852, 2.381, 19.775], [7.324, 5.92, 17.946], [2.133, 3.737, 21.5], [3.883, 5.152, 21.986], [3.931, 6.275, 18.342], [9.213, 3.396, 19.263], [3.883, 10.399, 22.0], [5.637, 6.264, 21.706], [5.514, 8.975, 19.359], [9.132, 3.734, 21.504], [0.383, 5.149, 21.986], [2.102, 8.925, 19.373], [2.067, 5.049, 18.044], [2.133, 1.012, 21.704], [9.308, 9.015, 19.377], [3.882, 9.025, 23.472], [0.438, 0.993, 17.488], [7.379, 3.776, 23.459], [3.829, 1.033, 18.257], [5.51, 4.822, 17.861], [9.134, 2.483, 23.088], [2.132, 8.985, 21.516], [3.879, 3.78, 23.457], [0.384, 10.397, 22.0], [7.375, 9.179, 16.245], [8.732, 7.384, 18.265], [0.531, 2.332, 19.261], [0.375, 6.206, 18.228], [3.812, 8.918, 15.406], [7.385, 5.149, 21.99], [0.382, 6.583, 23.517], [7.395, 9.804, 19.702], [3.884, 1.34, 23.517], [5.63, 3.739, 21.502], [5.63, 8.987, 21.517], [0.31, 4.838, 19.864], [7.342, 4.963, 19.779], [0.384, 1.339, 23.518], [0.386, 3.778, 23.457], [0.59, 1.166, 15.532], [2.133, 7.73, 23.096], [3.903, 4.936, 19.861], [7.388, 6.583, 23.52], [9.133, 1.006, 21.709], [5.635, 1.012, 21.706], [3.825, 7.766, 19.708], [0.426, 7.685, 19.572], [5.2, 10.063, 17.661], [0.412, 10.187, 19.889], [9.134, 6.262, 21.702], [9.131, 8.983, 21.515], [3.883, 6.584, 23.516], [5.683, 3.438, 19.406], [7.382, 10.397, 22.002], [5.633, 2.487, 23.087], [9.201, 4.849, 17.784], [2.124, 3.546, 19.394], [7.418, 2.422, 19.407], [9.328, 2.273, 17.466], [2.134, 2.488, 23.086], [3.873, 10.238, 19.88], [2.132, 6.264, 21.701], [2.247, 7.552, 17.816], [0.199, 6.774, 16.268], [5.683, 9.423, 15.354], [7.383, 1.338, 23.522], [9.135, 7.73, 23.096], [0.383, 9.025, 23.472], [5.635, 7.732, 23.097], [5.866, 7.311, 18.317], [7.378, 9.024, 23.473], [7.396, 6.257, 15.917], [6.091, 3.585, 15.394], [8.342, 4.743, 13.566], [9.997, 10.801, 13.425], [9.306, 8.449, 14.031], [9.69, 3.6, 15.494], [7.362, 0.926, 17.393], [2.166, 10.357, 17.862], [2.651, 0.449, 14.293], [9.183, 5.251, 11.122], [6.474, 5.35, 14.308], [2.553, 2.517, 17.466], [9.676, 9.913, 17.576], [8.578, 2.084, 14.041], [8.953, 7.957, 16.057], [4.839, 10.515, 11.948], [3.768, 5.897, 16.229], [4.034, 3.797, 16.413], [2.393, 7.41, 15.716]]}, "run_times": ["melt and quench of 2 cells with the learned potential PET-MAD, 64 runs (162 atoms): 3,182 to 5,678 s each on 4 vCPUs (AMD EPYC, Intel Xeon).", "r²SCAN relaxation, 128 runs (162 atoms): 132 to 921 s each on 16 vCPUs (AMD EPYC, Intel Xeon).", "HSE06 single point, 4 runs (162 atoms): 503 to 770 s each on 16 vCPUs (AMD EPYC)."]}